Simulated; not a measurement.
{"formula": "RuAsS", "space_group": "P2_1/c", "property": "orbital make-up of the electronic states", "method": {"name": "r²SCAN, with Löwdin's projections of the states", "program": "our DFT code", "known_error": "In our tests on 61 crystals, our DFT code and VASP agreed within 0.05 eV on a centre and 1 point on a share nine times in ten, but another choice of orbitals often changes a share by 10 to 60% of itself, and typically moves a centre by 0.1 eV, or by 0.3 for an early metal's d and 0.7 for a metal's p."}, "notes": ["Our DFT code projects the states on free atoms' orbitals, made orthogonal by Löwdin's method, and our own script averages over energy, so counts and shares are approximate.", "A shell's centre is the mean energy of the middle 80% of its filled states, over all its element's atoms, and its marks are the means around their 10% and 90% points. Its count includes its share of the bonds, so a formally empty shell has one too.", "Energies are from the valence-band top, and states are counted down to −12 eV, or −17 for As 4s, As 4p and S 3p. A shell may have gaps between its marks, so its centre is a mean and needn't be a level. Weight in a distant band can pull a mark far out, and the centre too.", "The shares of the highest filled and the lowest empty state are means over any states that are degenerate with them. Those within 0.3 eV can differ, since a flatter band nearby can outweigh that state.", "The rest of the states lies in shells that aren't named, such as most elements' outer s, or in no orbital, as between the atoms. Most metals' empty p shells aren't projected on, so their neighbours' counts and shares take in part of that weight."], "values": {"filled_shells": {"Ru 4d": {"electrons_per_atom": 7.2, "centre_eV": -2.4, "lower_mark_eV": -5.7, "upper_mark_eV": -0.6}, "As 4s": {"electrons_per_atom": 1.7, "centre_eV": -10.56, "lower_mark_eV": -13.0, "upper_mark_eV": -6.0}, "As 4p": {"electrons_per_atom": 3.2, "centre_eV": -3.2, "lower_mark_eV": -7.4, "upper_mark_eV": -0.8}, "S 3p": {"electrons_per_atom": 4.2, "centre_eV": -4.64, "lower_mark_eV": -7.1, "upper_mark_eV": -1.4}}, "shares_within_0.3_eV_of_the_valence_band_top_percent": {"Ru 4d": 65, "As 4p": 18, "S 3p": 12, "As 4s": 1, "the rest": 4}, "shares_within_0.3_eV_of_the_conduction_band_bottom_percent": {"Ru 4d": 60, "S 3p": 28, "As 4p": 8, "As 4s": 2, "the rest": 3}, "shares_of_the_highest_filled_state_percent": {"Ru 4d": 54, "As 4p": 26, "S 3p": 13, "the rest": 6}, "shares_of_the_lowest_empty_state_percent": {"Ru 4d": 71, "S 3p": 23, "As 4p": 3, "the rest": 2}}, "structure": {"cell": {"a": 5.924, "b": 5.91, "c": 5.97, "beta": 111.15}, "sites": [["Ru", "4e", 0.216, 0.0052, 0.2036], ["As", "4e", 0.35, 0.6259, 0.1283], ["S", "4e", 0.1573, 0.126, 0.815]], "relaxed_in": "r²SCAN", "starting_structure": "a calculated one from the Materials Project"}, "ground_state": {"method": "r²SCAN", "program": "our DFT code", "energy_above_hull_meV_per_atom": 0, "magnetic_order": "none"}, "notes_on_the_results": {"notes": ["The remaining notes are on the crystal's structure and ground state.", "At its size, the gap in r²SCAN is typically 20 to 40% too narrow, by our tests, and can be under half the real one."]}, "run_times": {"this_property": ["Our DFT code, r²SCAN single point with density of states (12 atoms, 5×5×5 k-mesh, 10×10×10 k-mesh for the density of states): 29 s on 16 vCPUs (AMD EPYC)."]}}